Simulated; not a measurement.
{"formula": "C7H5Cl2FN2O3", "space_group": "P-1", "property": "effective masses", "method": {"name": "r²SCAN+rVV10 without spin–orbit coupling or phonons, as the bare bands' conductivity masses, averaged over each edge's carriers at 300 K", "program": "The DFT code and BoltzTraP2 26.3.1"}, "notes": ["A carrier's mass is the harmonic mean over directions.", "The distance to the next band is the least at one k-point, among the states within 0.1 eV of the edge.", "Coordinates of k are in the reciprocal axes of the conventional cell.", "The remaining notes are on the crystal's structure and ground state.", "In a crystal of molecules, the gap in r²SCAN+rVV10 was typically 35 to 45% narrower than by G₀W₀ in our tests."], "caution": "Some of these results are doubtful; see the notes after them.", "values": {"electron_mass_mₑ": 2.5, "electron_masses_by_direction_mₑ": {"at 17° from [1−1−1]": 1.6, "at 21° from [111]": 2.6, "at 25° from the normal to the ac plane": 5.5}, "electron_density_of_states_mass_mₑ": 2.5, "effective_density_of_conduction_states_at_300_K_per_cm3": 1e+20, "conduction_bottom_at": "zone-boundary point k = (0, 0, 0.5)", "distance_to_the_next_conduction_band_eV": 0.25, "hole_mass_mₑ": 9.3, "hole_masses_by_direction_mₑ": {"at 10° from a": 4.3, "at 18° from [01−1]": 16, "at 14° from [011]": 41}, "hole_density_of_states_mass_mₑ": 11, "effective_density_of_valence_states_at_300_K_per_cm3": 9.3e+20, "valence_top_at": "near k = (0.04, −0.21, 0.17)", "distance_to_the_next_valence_band_eV": 0.0}, "structure": {"cell": {"a": 6.928, "b": 7.521, "c": 8.856, "alpha": 87.72, "beta": 80.5, "gamma": 72.69}, "sites": [["C", "2i", 0.0615, 0.2612, 0.3807], ["C", "2i", 0.1653, 0.4236, 0.1638], ["C", "2i", 0.1769, 0.5909, 0.0957], ["C", "2i", 0.2607, 0.1438, 0.4254], ["C", "2i", 0.2692, 0.592, 0.9424], ["C", "2i", 0.3207, 0.2631, 0.9459], ["C", "2i", 0.3412, 0.4184, 0.8651], ["H", "2i", 0.0079, 0.1798, 0.3066], ["H", "2i", 0.0513, 0.6998, 0.5155], ["H", "2i", 0.2526, 0.8653, 0.9359], ["H", "2i", 0.3924, 0.7399, 0.7769], ["H", "2i", 0.3745, 0.9287, 0.5387], ["O", "2i", 0.0772, 0.4305, 0.3116], ["O", "2i", 0.2402, -0.0014, 0.5053], ["O", "2i", 0.4223, 0.1829, 0.3928], ["N", "2i", 0.2363, 0.2612, 0.0898], ["N", "2i", 0.284, 0.75, 0.8707], ["Cl", "2i", 0.0788, 0.7982, 0.1966], ["Cl", "2i", 0.4461, 0.4064, 0.6745], ["F", "2i", 0.3924, 0.0975, 0.8743]], "relaxed_in": "r²SCAN+rVV10", "starting_structure": "a measured one from the Crystallography Open Database"}, "ground_state": {"method": "r²SCAN+rVV10", "program": "dft", "energy_above_hull_meV_per_atom": 223, "magnetic_order": "none"}, "notes_on_the_results": {"notes": ["HSE06 puts the valence top at zone-boundary point k = (0, 0, 0.5), so the holes' masses may differ from these."], "on_the_method": {"known_error": "We have no test on crystals of molecules or on bands as narrow as its holes', whose masses depend strongly on the functional, and whose real carriers often hop as small polarons."}}, "run_times": {"this_property": ["r²SCAN+rVV10 single point with band energies, 6 runs (40 atoms, 24 k-points): from 8 s (bands at 1 k-point) to 34 s (bands at 320 k-points) on 16 vCPUs (AMD EPYC), summing to 2.0 min.", "BoltzTraP2, band interpolation and Boltzmann transport (40 atoms, 8 bands, 492 irreducible k-points): 6 s on 4 vCPUs (Intel Xeon).", "Together these used 33 vCPU-minutes."]}}